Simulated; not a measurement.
{"formula": "MgZnPtO4", "space_group": "Imma", "property": "Seebeck coefficient against doping and temperature", "of": {"carriers": "electrons"}, "method": {"name": "Boltzmann equation at a constant relaxation time, on HSE06's bands with spin–orbit coupling, as our own script fitted them to its levels and r²SCAN's", "program": "The DFT code and BoltzTraP2 26.3.1", "known_error": "In our only tests with gaps over 1 eV in r²SCAN, on three oxides and TiCoSb, whose gaps reach 2.2 eV, it fell short of all 14 measured coefficients, typically by a third."}, "notes": ["BoltzTraP2 interpolated the bands from 118 k-points that symmetry leaves distinct, and misses further points near the edges by about 1 meV.", "Each mass is that of one parabolic band with as many electrons and the same conductivity or Seebeck coefficient.", "The values without an axis are for grains of all orientations side by side.", "While one sign of carrier conducts, the coefficient depends on how the relaxation time changes with energy, and not on its length. The second set of values has scattering in proportion to the density of states, which in doped crystals missed measurements by more, nearly always falling short, and sometimes had the wrong sign.", "Doping only moves the Fermi level in the static crystal's bands, which is crude at 10²¹ per cm³. Phonon drag and polarons are left out, and whether the crystal can be so doped or so heated isn't calculated.", "The remaining notes are on the crystal's structure and ground state.", "The gap of an oxide of Zn, Cd, In or tetravalent Sn in r²SCAN is often half the real one."], "caution": "Some of these results are doubtful; see the notes after them.", "values": {"net_doping_per_cm3": [1e+18, 1e+19, 1e+20, 1e+21], "seebeck_coefficient_microvolt_per_K": {"300 K": [-404, -213, -78, -56], "600 K": [-524, -331, -179, -101], "900 K": [-631, -435, -261, -137]}, "seebeck_coefficient_with_scattering_by_density_of_states_microvolt_per_K": {"300 K": [-355, -169, -28, -17], "600 K": [-440, -245, -70, -8], "900 K": [-504, -308, -123, -17]}, "seebeck_coefficient_by_axis_microvolt_per_K": {"a": {"300 K": [-403, -212, -77, -58], "600 K": [-522, -329, -178, -106], "900 K": [-632, -437, -264, -144]}, "b": {"300 K": [-404, -213, -80, -61], "600 K": [-531, -339, -191, -110], "900 K": [-646, -451, -277, -146]}, "c": {"300 K": [-405, -214, -77, -49], "600 K": [-520, -326, -170, -87], "900 K": [-616, -420, -244, -117]}}, "conductivity_over_relaxation_time_1e18_per_ohm_m_s": {"300 K": [0.056, 0.56, 5.2, 38], "600 K": [0.052, 0.51, 4.8, 36], "900 K": [0.044, 0.44, 4.2, 33]}, "conductivity_over_relaxation_time_by_axis_1e18_per_ohm_m_s": {"a": {"300 K": [0.06, 0.6, 5.5, 40], "600 K": [0.055, 0.55, 5.0, 38], "900 K": [0.047, 0.47, 4.4, 36]}, "b": {"300 K": [0.047, 0.47, 4.4, 38], "600 K": [0.044, 0.44, 4.2, 36], "900 K": [0.04, 0.4, 3.9, 34]}, "c": {"300 K": [0.061, 0.61, 5.7, 37], "600 K": [0.056, 0.56, 5.1, 34], "900 K": [0.046, 0.46, 4.2, 30]}}, "fermi_level_above_the_conduction_band_bottom_eV": {"300 K": [-0.06, 0.01, 0.15, 0.35], "600 K": [-0.17, -0.05, 0.11, 0.33], "900 K": [-0.33, -0.15, 0.05, 0.3]}, "conductivity_mass_in_electron_masses": {"300 K": [0.5, 0.51, 0.54, 0.74], "600 K": [0.54, 0.55, 0.59, 0.78], "900 K": [0.63, 0.64, 0.68, 0.85]}, "seebeck_mass_in_electron_masses": {"300 K": [0.5, 0.5, 0.58, 1.9], "600 K": [0.63, 0.65, 0.86, 1.8], "900 K": [0.97, 0.98, 1.2, 1.8]}, "highest_power_factor_over_relaxation_time_1e10_W_per_m_K2_s": {"300 K": 12, "600 K": 37, "900 K": 62}, "doping_at_that_power_factor_per_cm3": {"300 K": 7e+20, "600 K": 1e+21, "900 K": 1e+21}, "seebeck_coefficient_at_that_power_factor_microvolt_per_K": {"300 K": -67, "600 K": -101, "900 K": -137}, "with_a_coefficient_of_at_least_100_microvolt_per_K": {"highest_power_factor_over_relaxation_time_1e10_W_per_m_K2_s": {"300 K": 3.0}, "doping_at_that_power_factor_per_cm3": {"300 K": 3e+19}, "seebeck_coefficient_at_that_power_factor_microvolt_per_K": {"300 K": -128}}, "gap_of_these_bands_eV": 2.77}, "structure": {"cell": {"a": 5.913, "b": 6.125, "c": 8.488}, "sites": [["Mg", "4c", 0.25, 0.25, 0.25], ["Zn", "4e", 0, 0.25, 0.6479], ["Pt", "4a", 0, 0, 0], ["O", "8h", 0, 0.0215, 0.2384], ["O", "8i", 0.2263, 0.25, 0.0025]], "relaxed_in": "r²SCAN", "starting_structure": "a calculated one from the Alexandria database"}, "ground_state": {"method": "r²SCAN", "program": "dft", "energy_above_hull_meV_per_atom": 0, "magnetic_order": "none"}, "notes_on_the_results": {"notes": ["The bands are r²SCAN's, corrected by a fit to HSE06's own levels at 38 k-points. Near the edges the fit misses a point that is left out of it by about 2 meV, on average.", "The bands have a gap of 2.77 eV, against a gap of 1.43 eV in r²SCAN with spin–orbit coupling.", "Within 0.3 eV of their bottom, the conduction bands have minima at the zone-boundary point k = (0, 0, 1) (one valley), at a point near k = (0.5, 0.42, 0) (4 valleys, 0.23 eV higher) and at the zone-boundary point k = (0.5, 0.5, 0) (2 valleys, 0.25 eV higher). Here k is in the reciprocal axes of the conventional cell. Valleys with a barrier of under 15 meV between them count as one.", "The highest power factor is sought among the dopings of 10¹⁷ to 10²¹ per cm³ that give the coefficient the carriers' own sign, and leave the Fermi level within 0.5 eV of the gap. At 600 and 900 K it is still rising at one of those limits. At 300 K its coefficient is under 100 μV/K in size, so the carriers' own conduction of heat would leave a poor thermoelectric."]}, "run_times": {"this_property": ["r²SCAN+SOC single point with band energies, 4 runs (14 atoms, 4×4×4 k-mesh): from 10 s (bands at 8 k-points) to 30 s (bands at 78 k-points) on 16 vCPUs (Intel Xeon), summing to 82 s.", "Gaussian-process model of a hybrid's correction to the bands, 3 runs: 1 s each on 4 vCPUs, summing to 3 s.", "HSE06+SOC single point with band energies, 2 runs (14 atoms, 3×3×3 k-mesh, light settings): 89 s (bands at 12 k-points) and 2.0 min (bands at 18 k-points) on 16 vCPUs (Intel Xeon).", "BoltzTraP2, band interpolation and Boltzmann transport (14 atoms, 6 bands, 118 irreducible k-points): 5 s on 4 vCPUs (AMD EPYC).", "BoltzTraP2, band interpolation and search for valleys (14 atoms, 6 bands, 118 irreducible k-points): 2 s on 4 vCPUs (AMD EPYC).", "Together these used 79 vCPU-minutes."]}}